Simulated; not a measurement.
{"series": "Single impacts of O at 5 eV on amorphous SiO₂ with 1.4 free OH per nm², along the normal", "what_changes": "the aim", "about": "These values are gathered from the members' own records, and the series may have further members that aren't given here. A pair of members is compared in the methods that have both. The methods disagree on it if two put it in opposite orders, each by more than any stated margin, and it's otherwise too close to tell if one is within that margin. Signs are counted likewise. A percentage is null where the mean size is within the margin. Agreement between methods doesn't show that they're right.", "quantities": [{"quantity": "the share of its energy that the projectile takes away, in %", "methods_and_checks": ["Each value is from one trajectory of a neutral atom into a slab at rest, by Born–Oppenheimer dynamics in VASP in the functional that is named. It hasn't been checked against measurements. The periodic cells are small, which can change what leaves and the damage. Such cells were tested against much larger ones with Ar, on a learned potential. Where either cell lost an atom off its top, both lost as many in about 70%. The counts of broken bonds differed by 28% of their mean. Bonds are judged by distance."], "members": [{"member": "a point 0.1 Å from the highest Si atom", "note": "In r²SCAN: The O is reflected, and keeps 0.44 eV (8.8% of its energy). Nothing else leaves within 170 fs. No bond is left broken or new. Its own record lists a doubt."}, {"member": "point 1 of an evenly scattered sequence", "note": "In r²SCAN: The O stays, and once relaxed lies 0.2 Å beneath the host's top, bonded to 1 Si and 1 O (1.49 to 1.67 Å). Nothing leaves within 238 fs. Once relaxed, atoms of the slab that have moved by over 1 Å: 1 H (it began 0.5 Å beneath the host's top). The furthest move is 1.51 Å. Bonds between its remaining atoms that are broken: 1 Si–O. New ones: none. Its own record lists a doubt.", "r²SCAN": 0.0}]}, {"quantity": "the projectile's greatest depth beneath the host's highest atom, in Å", "methods_and_checks": ["Each value is from one trajectory of a neutral atom into a slab at rest, by Born–Oppenheimer dynamics in VASP in the functional that is named. It hasn't been checked against measurements."], "members": [{"member": "a point 0.1 Å from the highest Si atom", "note": "Its own record lists a doubt.", "r²SCAN": -0.46}, {"member": "point 1 of an evenly scattered sequence", "note": "Its own record lists a doubt.", "r²SCAN": 1.15}]}, {"quantity": "the greatest kinetic energy of any of the slab's atoms, in eV", "methods_and_checks": ["Each value is from one trajectory of a neutral atom into a slab at rest, by Born–Oppenheimer dynamics in VASP in the functional that is named. It hasn't been checked against measurements."], "members": [{"member": "a point 0.1 Å from the highest Si atom", "note": "Its own record lists a doubt.", "r²SCAN": 1.28}, {"member": "point 1 of an evenly scattered sequence", "note": "Its own record lists a doubt.", "r²SCAN": 3.27}]}, {"quantity": "the potential energy at the step with the greatest force on the projectile, in eV", "methods_and_checks": ["Single points in VASP on structures from one r²SCAN trajectory for each member, counted from the slab at rest and the projectile far away. All the methods share those structures, and what an impact leaves is partly chance, so their agreement doesn't make a jump between members a trend. No such energy has been checked against a measurement."], "members": [{"member": "a point 0.1 Å from the highest Si atom", "note": "Its own record lists a doubt.", "r²SCAN": 2.55, "r²SCAN+rVV10": 2.48, "PBEsol": 1.94, "RPBE": 2.8}, {"member": "point 1 of an evenly scattered sequence", "note": "Its own record lists a doubt.", "r²SCAN": 1.83, "r²SCAN+rVV10": 1.77, "PBEsol": 1.0, "RPBE": 2.01}], "agreement": {"margin": 0.2, "all methods": {"on_each_member's_sign": {"agree": 2, "disagree": 0}, "on_each_pair's_order": {"agree": 1, "disagree": 0}}, "r²SCAN+rVV10 against r²SCAN": {"on_each_member's_sign": {"agree": 2, "disagree": 0}, "on_each_pair's_order": {"agree": 1, "disagree": 0}, "mean_difference": -0.065, "mean_absolute_difference_as_percent_of_the_mean_size": 3.0, "mean_absolute_difference_in_changes_between_members_as_percent_of_their_mean_size": 1.4}, "PBEsol against r²SCAN": {"on_each_member's_sign": {"agree": 2, "disagree": 0}, "on_each_pair's_order": {"agree": 1, "disagree": 0}, "mean_difference": -0.72, "mean_absolute_difference_as_percent_of_the_mean_size": 32.9, "mean_absolute_difference_in_changes_between_members_as_percent_of_their_mean_size": 30.6}, "RPBE against r²SCAN": {"on_each_member's_sign": {"agree": 2, "disagree": 0}, "on_each_pair's_order": {"agree": 1, "disagree": 0}, "mean_difference": 0.215, "mean_absolute_difference_as_percent_of_the_mean_size": 9.8, "mean_absolute_difference_in_changes_between_members_as_percent_of_their_mean_size": 9.7}}}]}